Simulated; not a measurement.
{"formula": "SrCaSn2O6", "space_group": "Pmn2_1", "property": "Mössbauer parameters", "of": {"nucleus": "119Sn"}, "method": {"name": "r²SCAN", "program": "dft", "known_error": "In our tests its isomer shifts missed 27 measured ones by 0.12 mm/s on average, and its splittings were typically a quarter off, and too large for tin(II)."}, "notes": ["The parameters are for atoms at rest. Velocities are for the γ ray of 23.87 keV. The splitting has the sign of eQVzz, for the excited level's tabulated quadrupole moment Q of −132 mb (Stone, IAEA, INDC(NDS)-0833, 2021).", "The isomer shift is against CaSnO₃ or SnO₂, from the density at the nucleus by a straight line that is fitted to the measured shifts of 27 sites. How well it ranks similar crystals hasn't been tested.", "Spin–orbit coupling is left out, which can move the gradients at and beside Sn. In our tests it moved some heavy elements' by next to nothing, and Bi's in Bi₂Se₃ by over half.", "Where the asymmetry is near 1, the signs and Vzz's axis say little.", "The remaining notes are on the crystal's structure and ground state.", "The gap in r²SCAN is typically 20 to 30% too narrow, by our tests."], "values": {"sites": {"Sn": {"isomer_shift_mm_per_s": 0.07, "quadrupole_splitting_mm_per_s": -0.12, "Vzz_1e21_V_per_m2": 1.26, "asymmetry": 0.84, "Vzz_axis": "at 54° to its shortest bond (to O)"}}}, "structure": {"cell": {"a": 7.989, "b": 5.718, "c": 5.622}, "sites": [["Sr", "2a", 0, 0.218, 0], ["Ca", "2a", 0, 0.698, 0.4785], ["Sn", "4b", 0.2493, 0.7526, 0.9925], ["O", "2a", 0, 0.2821, 0.5675], ["O", "2a", 0, 0.7719, 0.8938], ["O", "4b", 0.2009, 0.9524, 0.2926], ["O", "4b", 0.2068, 0.4676, 0.2087]], "relaxed_in": "r²SCAN", "starting_structure": "a calculated one from the Open Quantum Materials Database"}, "ground_state": {"method": "r²SCAN", "program": "dft", "energy_above_hull_meV_per_atom": 10, "magnetic_order": "none"}, "notes_on_the_results": {"notes": ["By Löwdin's projections, Sn's valence shell holds 0.76 s and 1.50 p electrons, of which the p orbital along the axis of Vzz holds 0.49 electrons, and the two across it 0.50 each on average. These counts move charge from anions to cations, so they compare only between sites with like neighbours, and to about 0.03 electron. In our tests an imbalance of under 0.2 electron followed the gradient poorly. In a few test crystals an s electron was worth about +3.6 mm/s of shift, and a p electron −0.4."]}, "run_times": {"this_property": ["r²SCAN single point with electric field gradients (20 atoms, 150 k-points): 28 s on 4 vCPUs (AMD EPYC).", "r²SCAN single point (20 atoms, 150 k-points): 48 s on 4 vCPUs (AMD EPYC).", "Together these used 5.1 vCPU-minutes."]}}